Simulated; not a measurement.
{"compound": "Al2(NEt2)2(tBu)2Cl2", "formula": "C16H38Al2Cl2N2", "g_per_mol": 383.4, "ligands_with_charges_guessed_from_their_bond_lengths": {"NEt2": "CC[N-]CC, bound by 1 N to 2 metal atoms in the start", "tBu": "C[C-](C)C, bound by 1 C in the start", "Cl": "[Cl-], bound by 1 Cl in the start"}, "crystal": "This packing is hypothetical. The start is the measured structure of Ga2(NEt2)2(tBu)2Cl2 (at 190 K, Luke Grocholl et al., 2002, doi:10.1021/ic011278a; COD 4318027), with its Ga replaced by Al. A real crystal of the compound, if there is one, may pack or join in another way, which would probably make it less volatile. As it's used here, it's in P-1 and is made of molecules, with 1 C16H38Al2Cl2N2 in a primitive cell.", "method": "Plane-wave PAW DFT in VASP 6.6.1, at 520 eV, without spin–orbit coupling. rev-vdW-DF2 relaxed the crystal, with its cell and in its starting symmetry unless a mode at Γ proved clearly unstable, and the free molecule. r²SCAN-D4, r²SCAN+rVV10 and, in all but the dearest crystals, PBE0-D4 are single points on those structures. The compound is taken to stay this crystal and to evaporate whole: melting, other crystal forms, the loss of a ligand and decomposition weren't calculated, so a value doesn't show that it can be sublimed. Each molecule is in a cube that keeps it over 9 Å from its images, with a dipole correction. The crystal's k-mesh is 2×2×2 for its energies, in a primitive cell of 7.5×8.8×9.0 Å. PBE0's exact exchange is cut off at 7 Å in both phases. No other size of molecule was tried in the vapour. Every method shares rev-vdW-DF2's harmonic vibrations. The crystal has no thermal expansion or disorder, which overstates the entropy of sublimation and the pressure. The gas is ideal, with one conformer and any mirror image. Above its melting point the real pressure is the liquid's, which is lower. The vibrations come from finite differences, of 0.015 Å in the gas and 0.015 Å in the crystal, in a cell of 180 atoms at one k-point, with Phonopy and no dipole–dipole correction. Imaginary modes count as real, and none as under 8 cm⁻¹. By our own approximation, each group that can turn has a weak further spring, so that its entropy tends to a free rotor's and doesn't grow without limit.", "known_errors": ["In a check against measurements, rev-vdW-DF2 met our marks for enthalpies and temperatures, but missed our mark for changes between like compounds. They're mostly halides, carbonyls, cyclopentadienyls and β-diketonates, with no amide or alkoxide. Some vibrations, single points and gases' shapes were redone after its first scores.", "On 69 measured crystals the enthalpy's mean error was 13% in rev-vdW-DF2, 13% in r²SCAN-D4, 19% in r²SCAN+rVV10 and 11% in PBE0-D4, with biases of +8%, +3%, +17% and +3%. Part of that is the measurements', as two of one compound differ by 13% on average, in the 39 that have several. In rev-vdW-DF2 the change between 92 like pairs was off by 14 kJ/mol (81% of its mean size), with the right sign in 40 of the 53 changes of 10 kJ/mol or more.", "On 29, the kelvins at which a measured pressure is reached were off by 8%, 12%, 8% and 12%, in that order of methods, and the pressures by a mean 1.0, 1.6, 1.0 and 1.7 powers of ten. For the 16 metal-organics, hypothetical packings included, log10 of the calculated pressure over the measured one averaged +1.2, +1.9, +0.1 and +2.4, and 9 M(acac)3's entropies of sublimation were 12 to 20% too high, which r²SCAN+rVV10's high enthalpies offset.", "Hypothetical packings were off by 24% in 25 enthalpies and 15% in 6 temperatures, in rev-vdW-DF2. The worst temperature, ZrBr4's, was off by -44%.", "A second DFT program, our DFT code, repeated 44 early crystals' static energies on the same structures. It differed by a mean 1.5% in r²SCAN+rVV10, but was always lower in rev-vdW-DF2: by 4 to 7% for compounds with carbon, and by up to 18% for halides.", "In small crystals, 680 eV (six tested) or finer grids (five) moved the static energies by 0.6% at most. Another 3 Å on the least vacuum and the mesh's least repeat (eleven) moved them by up to 0.3%, or 2% in SbI3. A larger cell for the vibrations moved six crystals' entropies by up to 1.6%, and their lowest optical modes by up to 7%, but in 39 whose first cell had forces of over 0.04 eV/Å it moved the entropy by up to 6%, and in 17 of those a low mode by 10 to 58%. ", "For a random 30 early molecules of over 35 atoms, a longer search of the gas's shapes, from another seed, gained at most 0.6 kJ/mol (0.3% of the static energy). "], "spin": {"net_unpaired_electrons": "0", "about": "No other spin of the crystal's own molecule was calculated. The monomer's spin was chosen separately."}, "sublimation": [{"change": "Al2(NEt2)2(tBu)2Cl2, crystal → Al2(NEt2)2(tBu)2Cl2, gas", "static_energy_kJ_per_mol": {"rev-vdW-DF2": 138.8, "r²SCAN-D4": 120.5, "r²SCAN+rVV10": 140.8, "PBE0-D4": 112.5, "range": "28.3 kJ/mol, 22% of their mean size"}, "enthalpy_at_298_K_kJ_per_mol": {"rev-vdW-DF2": 135.9, "r²SCAN-D4": 117.7, "r²SCAN+rVV10": 137.9, "PBE0-D4": 109.7, "range": "28.2 kJ/mol, 23% of their mean size"}, "entropy_at_298_K_and_1_bar_J_per_mol_K": 235, "zero_point_change_kJ_per_mol": -1.8}, {"change": "1/2 Al2(NEt2)2(tBu)2Cl2, crystal → AlC8ClH19N (the monomer), gas", "static_energy_kJ_per_mol": {"rev-vdW-DF2": 189.3, "r²SCAN-D4": 188.1, "r²SCAN+rVV10": 201.3, "PBE0-D4": 184.8, "range": "16.5 kJ/mol, 9% of their mean size"}, "enthalpy_at_298_K_kJ_per_mol": {"rev-vdW-DF2": 183.4, "r²SCAN-D4": 182.2, "r²SCAN+rVV10": 195.4, "PBE0-D4": 178.9, "range": "16.5 kJ/mol, 9% of their mean size"}, "entropy_at_298_K_and_1_bar_J_per_mol_K": 259, "zero_point_change_kJ_per_mol": -7.2}], "vapour_pressure_over_the_crystal": {"°C": [25, 150, 200, 250], "log10_Pa": {"r²SCAN-D4": [-3.4, 2.7, 4.2, 5.4], "r²SCAN+rVV10": [-6.9, 0.2, 2.0, 3.4], "PBE0-D4": [-2.0, 3.7, 5.1, 6.2]}, "K_at_which_it_is_133_Pa_(1_Torr)": {"rev-vdW-DF2": 472, "r²SCAN-D4": 407, "r²SCAN+rVV10": 479, "PBE0-D4": 379, "range": "100 K, 23% of their mean size"}, "share_of_the_molecules_there": {"Al2(NEt2)2(tBu)2Cl2": {"rev-vdW-DF2": 1.0, "r²SCAN-D4": 1.0, "r²SCAN+rVV10": 1.0, "PBE0-D4": 1.0}, "AlC8ClH19N (the monomer)": {"rev-vdW-DF2": 0.00011, "r²SCAN-D4": 1e-07, "r²SCAN+rVV10": 1e-05, "PBE0-D4": 5.5e-09}}}, "parts_of_the_first_static_energy_kJ_per_mol": {"parting_the_rigid_molecules_in_rev-vdW-DF2": 140.2, "their_relaxing_in_the_gas_in_rev-vdW-DF2": -1.4, "the_D4_term_of_r²SCAN-D4": 78.3, "the_D4_term_of_PBE0-D4": 123.2}, "in_rev-vdW-DF2": {"mean_bonds_Å": {"relaxed_crystal": {"Al–Cl": 2.18, "Al–C": 1.999, "Al–N": 1.977}, "gas": {"Al–Cl": 2.17, "Al–C": 2.001, "Al–N": 1.983}}, "crystal": {"density_g_per_cm3": 1.193, "short_contacts_between_molecules_Å": {"Cl···H": 2.92, "H···H": 2.3, "Cl···C": 3.59}, "lowest_optical_modes_at_Γ_cm-1": "50 53 63 68 76 84 93 105 115 117 128 129", "space_group": "P-1", "hall_symbol": "-P 1", "cell_Å_and_degrees": [7.505, 8.798, 8.993, 85.102, 73.94, 69.218], "fractional_sites": "Cl 0.7177 0.7412 0.4508; Al 0.5165 0.6331 0.4071; N 0.6551 0.3951 0.3897; C 0.0030 0.3758 0.2373; C 0.7256 0.1335 0.2486; C 0.2564 0.6940 0.1887; C 0.5759 0.7463 0.0961; C 0.2937 0.9326 0.2907; C 0.8690 0.3436 0.3887; C 0.6316 0.3184 0.2567; C 0.4012 0.7536 0.2377; H 0.0140 0.3016 0.1403; H 0.1529 0.3443 0.2517; H 0.9521 0.5049 0.2056; H 0.8882 0.0918 0.2176; H 0.6833 0.0857 0.1594; H 0.6747 0.0775 0.3589; H 0.3268 0.5694 0.1399; H 0.1990 0.7742 0.0976; H 0.1265 0.6970 0.2844; H 0.6562 0.6221 0.0471; H 0.6840 0.7902 0.1239; H 0.5221 0.8244 0.0027; H 0.3881 0.9850 0.3279; H 0.1601 0.9483 0.3875; H 0.2450 0.0073 0.1937; H 0.9231 0.2132 0.4159; H 0.8782 0.4097 0.4833; H 0.6932 0.3710 0.1473; H 0.4720 0.3529 0.2690"}, "gas": {"Al2(NEt2)2(tBu)2Cl2": {"search": "The learned potential OrbMol-v2 relaxed 40 shaken starts, with any groups turned, and no other isomer tried. DFT relaxed the shape that it has in the crystal's start, and the potential's lowest. They ended within 0.3 kJ/mol.", "ligand_atoms_at_bonding_distance": "Al has 1 C and 1 Cl and 2 N (×2)", "dipole_D": 0.0, "symmetry_within_0.3_Å": {"symmetry_number": 2}, "lowest_modes_cm-1": "12i 54 56 67 91 103 105 108 108 116 136 140", "structure_Å": "Cl 2.988 -0.561 0.018; Cl -2.988 0.561 -0.018; Al 1.192 0.533 -0.520; Al -1.192 -0.533 0.520; N -0.142 -0.796 -1.141; N 0.142 0.796 1.141; C 1.307 -2.401 -2.486; C -1.971 -1.311 -2.837; C -1.307 2.401 2.486; C 1.971 1.311 2.837; C 0.510 3.000 -2.155; C 2.399 1.553 -2.908; C 2.653 2.970 -0.875; C -0.510 -3.000 2.155; C -2.399 -1.553 2.908; C -2.653 -2.970 0.875; C 0.402 -2.188 -1.277; C -0.859 -0.367 -2.389; C -0.402 2.188 1.277; C 0.859 0.367 2.389; C 1.658 2.101 -1.672; C -1.658 -2.101 1.672; H 0.764 -2.316 -3.439; H 1.739 -3.412 -2.440; H 2.142 -1.684 -2.492; H -1.587 -2.288 -3.165; H -2.503 -0.861 -3.690; H -2.707 -1.472 -2.036; H -0.764 2.316 3.439; H -1.739 3.412 2.440; H -2.142 1.684 2.492; H 1.587 2.288 3.165; H 2.503 0.861 3.690; H 2.707 1.472 2.036; H -0.221 2.459 -2.777; H 0.916 3.822 -2.779; H -0.040 3.472 -1.325; H 1.740 0.959 -3.563; H 3.260 0.922 -2.632; H 2.788 2.393 -3.518; H 3.523 2.392 -0.524; H 2.184 3.445 0.004; H 3.037 3.788 -1.516; H 0.221 -2.459 2.777; H -0.916 -3.822 2.779; H 0.040 -3.472 1.325; H -1.740 -0.959 3.563; H -3.260 -0.922 2.632; H -2.788 -2.393 3.518; H -3.523 -2.392 0.524; H -2.184 -3.445 -0.004; H -3.037 -3.788 1.516; H -0.437 -2.904 -1.311; H 0.972 -2.407 -0.363; H -0.126 -0.243 -3.205; H -1.291 0.625 -2.194; H 0.437 2.904 1.311; H -0.972 2.407 0.363; H 0.126 0.243 3.205; H 1.291 -0.625 2.194"}, "AlC8ClH19N (the monomer)": {"search": "The learned potential OrbMol-v2 relaxed 40 shaken starts, with its groups turned and its ligands swung about the metal. DFT relaxed the shape that it has in the crystal's start, and the potential's lowest. They ended within 0.3 kJ/mol.", "net_unpaired_electrons": 0, "ligand_atoms_at_bonding_distance": "Al has 1 C and 1 Cl and 1 N", "dipole_D": 2.26, "symmetry_within_0.3_Å": {"symmetry_number": 1, "is_chiral": true}, "lowest_modes_cm-1": "30 40 52 73 91 115 126 166 184 202 228 235", "structure_Å": "Cl -0.642 -2.206 -1.071; Al 0.065 -0.340 -0.338; N -0.891 0.361 0.995; C -1.411 2.810 1.163; C -1.768 -1.049 2.869; C 1.460 1.926 -1.538; C 2.149 -0.340 -2.346; C 2.836 0.432 -0.066; C -0.542 1.637 1.626; C -2.071 -0.292 1.574; C 1.707 0.467 -1.114; H -2.476 2.629 1.370; H -1.122 3.738 1.682; H -1.299 2.969 0.080; H -1.334 -0.388 3.635; H -2.687 -1.489 3.288; H -1.053 -1.864 2.677; H 0.676 2.009 -2.309; H 2.388 2.353 -1.969; H 1.169 2.570 -0.693; H 1.390 -0.332 -3.144; H 2.357 -1.394 -2.102; H 3.078 0.096 -2.765; H 3.083 -0.597 0.246; H 2.591 1.008 0.841; H 3.759 0.873 -0.492; H -0.606 1.541 2.727; H 0.516 1.867 1.410; H -2.860 0.461 1.759; H -2.486 -0.996 0.835"}}}, "doubts": ["Some of these results are doubtful; see the notes after them."], "notes_on_the_results": {"doubts": ["Free Al2(NEt2)2(tBu)2Cl2 has 1 mode under 15 cm⁻¹ in size. Unless it's only a group's turning, such a mode swings too far in the harmonic model, and each may overstate the pressure two to four times."]}, "run_times": ["r²SCAN single point on a molecule, to choose its spin, in VASP, 2 runs (30 to 60 atoms): 49 to 96 s each on 16 vCPUs (AMD EPYC).", "rev-vdW-DF2 relaxation of a crystal and its cell in VASP (60 atoms): 265 s on 16 vCPUs (AMD EPYC).", "rev-vdW-DF2 force constants of a crystal by finite differences in VASP, 2 runs (180 atoms): 5,082 to 6,293 s each on 16 vCPUs (AMD EPYC).", "phonons and free energies from the force constants, in Phonopy (60 atoms): 3 s on 4 vCPUs (Intel Xeon).", "single points on a crystal, up to r²SCAN+rVV10, in VASP (60 atoms): 169 s on 16 vCPUs (AMD EPYC).", "single points on a crystal, up to PBE0, in VASP (60 atoms): 838 s on 16 vCPUs (AMD EPYC).", "rev-vdW-DF2 single point on a molecule in its crystal's shape, in VASP (60 atoms): 175 s on 16 vCPUs (Intel Xeon).", "a search of a molecule's shapes, with the learned potential OrbMol-v2, 3 runs (30 to 60 atoms): 59 to 227 s each on 8 vCPUs (AMD EPYC, Intel Xeon).", "rev-vdW-DF2 relaxation of a molecule in VASP, 4 runs (30 to 60 atoms): 507 to 786 s each on 16 vCPUs (AMD EPYC, Intel Xeon).", "rev-vdW-DF2 force constants of a molecule by finite differences in VASP, 8 runs (30 to 60 atoms): 1,386 to 2,623 s each on 16 vCPUs (AMD EPYC).", "single points on a molecule, up to r²SCAN+rVV10, in VASP, 2 runs (30 to 60 atoms): 238 to 370 s each on 16 vCPUs (AMD EPYC, Intel Xeon).", "single points on a molecule, up to PBE0, in VASP, 2 runs (30 to 60 atoms): 144 to 412 s each on 16 vCPUs (AMD EPYC)."]}